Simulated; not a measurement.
{"material": "amorphous Si₅₆B₃₃Ti₁₁ oxide", "family": "silicate glasses and oxynitrides", "design": {"base": "Si", "second": "Ti", "second_percent": 11, "third": "B", "third_percent": 33, "fourth": null, "fourth_percent": 0, "nitrogen": 0}, "nominal_atomic_percent": {"B": 11.64, "O": 64.73, "Si": 19.75, "Ti": 3.88}, "method": "One cell of this glass, which learned potentials quenched from the melt and DFT then relaxed. One cell's values scatter about the glass's. Springs kept the hot anions from pairing. So fast a quench leaves more disorder than a real glass has, and the composition may really crystallise or unmix. VASP then calculated the cells in r²SCAN+rVV10 at one k-point, without spin. A cell counts as relaxed if no force is over 0.15 eV/Å. A learned potential proposes how the ions follow a strain or a field, and directions in which it slides are pinned. That can leave one cell's modulus a fifth too high. The moduli are Voigt's averages, an upper bound. Neighbours are counted within 1.32 times the cation's usual distance to its three nearest anions, and their means are over the cations. The mean bond length averages each kind of bond's median. The formation energy is from the elements' crystals and molecules, whose runs had their own cutoff and k-meshes, with no correction. The electrons' responses are plain r²SCAN's. The spectrum is of independent electrons on a finer mesh, with the empty bands raised by HSE06's shift. Tauc's line is fitted where α is 30,000 to 100,000 per cm, and no gap is given where it ends well below the cells' lowest transitions. The index is at 633 nm, from ε∞ in a finite field, with that spectrum's dispersion.", "check_against_measurements": {"summary": "Against measurements on dense films and bulk glasses of oxides and oxynitrides, this method's mean error, and its root-mean-square error in a change, were: density 1% low and 5% (45 cases); Young's modulus 18% low and 21% (29 cases); index 1% high and 3% (34 cases); dielectric constant κ 3% low and 37% (76 cases); Tauc gap 13% low and 23% (31 cases, and 1 with no value). Over amorphous materials of all sorts, they were 1% high and 2% for 50 bond lengths, and 1% high and 13% for 53 coordination numbers. No formation energy or thermal conductivity was compared.", "properties": {"density": {"bar": "met", "least_change_taken_as_resolved": "12%"}, "Young's modulus": {"bar": "missed, with an error in a change of 21% (23% among films), against a bar of 11% and 64% for predicting no change", "least_change_taken_as_resolved": "26%"}, "refractive index": {"bar": "missed, with an error in a change of 4.1% among films, against a bar of 3.5% and 19% for predicting no change", "least_change_taken_as_resolved": "7%"}, "dielectric constant κ": {"bar": "missed, with an error in a change of 37% (45% among films), against a bar of 15% and 90% for predicting no change", "least_change_taken_as_resolved": "57%"}, "Tauc gap": {"bar": "missed, with an error in a change of 23%, against a bar of 9% and 39% for predicting no change", "least_change_taken_as_resolved": "26%"}, "mean bond length": {"bar": "missed, with an error in a change of 2.7% among films, against a bar of 2% and 22% for predicting no change", "least_change_taken_as_resolved": "4%"}, "mean coordination number": {"bar": "missed, with an error in a change of 13% (15% among films), against a bar of 10% and 69% for predicting no change", "least_change_taken_as_resolved": "17%"}}}, "atoms_in_the_cell": {"B": 12, "O": 66, "Si": 20, "Ti": 4}, "density_g_per_cm3": 2.398, "youngs_modulus_gpa": 55.584, "mean_coordination": 3.722, "mean_bond_length_angstrom": 1.579, "formation_energy_ev_per_atom": -2.845, "bulk_modulus_gpa": 32.7, "shear_modulus_gpa": 22.842, "failures": [], "structure_from_the_learned_potential": {"cubic_cell_side_angstrom": 11.021, "positions_angstrom": {"B": [[6.032, 3.452, 8.74], [5.204, 7.067, 5.28], [8.81, 6.275, 4.504], [9.491, 8.157, 3.242], [4.384, 9.982, 0.354], [6.435, 10.985, 4.339], [8.056, 3.527, 9.89], [8.56, 5.742, 10.723], [2.655, 5.286, 6.823], [7.583, 4.065, 3.714], [4.748, 9.915, 2.822], [4.707, 2.529, 1.013]], "O": [[0.545, 7.008, 10.414], [9.578, 9.195, 9.26], [3.181, 0.389, 8.936], [1.749, 1.506, 10.934], [1.542, 0.455, 2.23], [8.372, 7.948, 7.299], [0.304, 4.841, 9.03], [2.761, 1.975, 6.663], [8.45, 1.511, 7.189], [9.617, 6.413, 5.603], [3.08, 7.611, 10.484], [9.884, 0.736, 9.249], [1.114, 2.801, 4.677], [3.279, 4.15, 3.962], [8.049, 4.491, 10.857], [6.27, 4.014, 4.154], [3.977, 4.811, 6.673], [1.997, 7.318, 4.351], [2.37, 5.137, 0.01], [9.288, 9.467, 2.9], [2.349, 3.339, 9.11], [8.053, 0.639, 1.866], [0.921, 10.264, 9.823], [6.342, 1.201, 3.751], [4.821, 2.86, 8.547], [2.543, 6.628, 6.966], [10.691, 7.538, 3.062], [1.921, 9.393, 6.484], [0.037, 2.537, 7.731], [2.708, 0.698, 4.52], [6.894, 2.858, 9.593], [3.089, 10.386, 0.333], [4.613, 8.214, 5.678], [8.427, 5.035, 4.131], [0.865, 5.185, 3.437], [6.337, 4.619, 8.089], [6.027, 2.37, 1.339], [8.311, 6.684, 0.666], [4.963, 9.528, 10.231], [5.699, 0.891, 7.097], [0.524, 0.529, 5.986], [5.113, 10.024, 1.521], [4.875, 6.495, 4.053], [7.257, 10.801, 5.426], [8.017, 3.065, 2.898], [7.461, 10.272, 8.06], [10.848, 7.123, 7.797], [5.701, 9.962, 3.814], [1.605, 4.456, 6.842], [7.607, 9.203, 0.999], [9.206, 6.136, 9.589], [1.589, 3.098, 2.106], [5.819, 6.124, 6.1], [4.16, 5.333, 9.169], [3.432, 9.666, 3.149], [9.163, 3.205, 9.207], [3.781, 1.755, 1.665], [0.96, 9.81, 4.093], [10.364, 9.024, 6.006], [1.816, 7.021, 1.724], [4.305, 3.408, 0.043], [9.919, 10.444, 0.525], [5.754, 7.206, 0.401], [5.199, 7.245, 8.206], [8.47, 7.411, 3.791], [7.235, 8.152, 9.674]], "Si": [[1.076, 6.768, 3.13], [2.157, 1.737, 1.463], [10.756, 6.321, 9.197], [5.125, 5.683, 7.736], [9.816, 7.625, 6.661], [8.131, 8.908, 8.573], [7.243, 0.391, 6.936], [2.224, 0.113, 10.204], [1.729, 1.552, 5.502], [7.239, 7.836, 0.265], [2.179, 10.639, 3.434], [8.718, 10.214, 1.583], [10.344, 10.414, 9.991], [7.079, 1.801, 2.44], [1.719, 3.821, 3.556], [9.61, 1.963, 8.268], [1.059, 3.719, 8.192], [0.616, 9.955, 5.677], [1.952, 6.694, 0.151], [3.332, 4.256, 10.066]], "Ti": [[4.092, 1.431, 7.776], [4.798, 4.817, 4.742], [2.802, 7.988, 5.796], [4.794, 7.73, 9.93]]}}, "structure_relaxed_by_dft": {"cubic_cell_side_angstrom": 11.032, "positions_angstrom": {"B": [[6.025, 3.416, 8.715], [5.225, 7.117, 5.304], [8.781, 6.329, 4.486], [9.53, 8.219, 3.26], [4.409, 9.998, 0.357], [6.462, 10.969, 4.343], [8.046, 3.512, 9.886], [8.565, 5.738, 10.732], [2.666, 5.296, 6.829], [7.541, 4.089, 3.733], [4.771, 9.911, 2.831], [4.713, 2.512, 0.994]], "O": [[0.572, 7.011, 10.408], [9.602, 9.2, 9.255], [3.188, 0.377, 8.946], [1.742, 1.494, 10.948], [1.547, 0.448, 2.24], [8.364, 7.949, 7.319], [0.306, 4.848, 9.016], [2.731, 1.965, 6.688], [8.451, 1.503, 7.192], [9.589, 6.433, 5.595], [3.11, 7.623, 10.524], [9.938, 0.719, 9.21], [1.108, 2.807, 4.684], [3.254, 4.205, 3.98], [8.017, 4.496, 10.837], [6.242, 3.994, 4.223], [3.989, 4.826, 6.654], [2.003, 7.316, 4.379], [2.392, 5.138, 11.031], [9.364, 9.537, 2.911], [2.334, 3.328, 9.109], [8.08, 0.661, 1.868], [0.937, 10.249, 9.842], [6.357, 1.171, 3.747], [4.808, 2.827, 8.519], [2.558, 6.638, 7.003], [10.72, 7.573, 3.091], [1.89, 9.405, 6.525], [0.021, 2.558, 7.703], [2.704, 0.695, 4.536], [6.887, 2.834, 9.576], [3.112, 10.406, 0.333], [4.595, 8.243, 5.721], [8.334, 5.124, 4.081], [0.836, 5.195, 3.451], [6.337, 4.584, 8.06], [6.033, 2.347, 1.327], [8.33, 6.678, 0.675], [4.992, 9.548, 10.238], [5.7, 0.862, 7.073], [0.497, 0.529, 5.974], [5.134, 10.036, 1.528], [4.926, 6.55, 4.061], [7.297, 10.795, 5.428], [7.979, 3.085, 2.92], [7.47, 10.279, 8.075], [10.844, 7.13, 7.795], [5.725, 9.943, 3.826], [1.617, 4.461, 6.834], [7.654, 9.206, 1.048], [9.229, 6.136, 9.609], [1.606, 3.102, 2.12], [5.823, 6.158, 6.118], [4.161, 5.304, 9.149], [3.449, 9.684, 3.16], [9.168, 3.175, 9.231], [3.781, 1.753, 1.656], [0.977, 9.807, 4.113], [10.351, 9.033, 6.008], [1.813, 7.005, 1.733], [4.307, 3.38, 0.011], [9.927, 10.48, 0.5], [5.774, 7.237, 0.437], [5.247, 7.232, 8.257], [8.488, 7.493, 3.79], [7.268, 8.18, 9.725]], "Si": [[1.078, 6.778, 3.15], [2.153, 1.735, 1.468], [10.773, 6.328, 9.199], [5.144, 5.682, 7.743], [9.805, 7.63, 6.665], [8.142, 8.916, 8.591], [7.254, 0.375, 6.937], [2.231, 0.104, 10.218], [1.712, 1.553, 5.508], [7.268, 7.849, 0.304], [2.188, 10.643, 3.444], [8.756, 10.252, 1.593], [10.369, 10.419, 9.985], [7.08, 1.802, 2.443], [1.706, 3.837, 3.568], [9.623, 1.96, 8.258], [1.056, 3.723, 8.177], [0.599, 9.961, 5.688], [1.97, 6.695, 0.155], [3.332, 4.238, 10.057]], "Ti": [[4.09, 1.394, 7.757], [4.787, 4.868, 4.741], [2.786, 8.004, 5.837], [4.824, 7.751, 9.965]]}}, "run_times": ["melt and quench on the learned potential PET-MAD-S 1.6 (with VASP's single points, to correct its pressure), 5 runs (102 atoms): 6,243 to 7,185 s each on 4 vCPUs (AMD EPYC).", "r²SCAN+rVV10 relaxation in VASP, 6 runs (102 atoms): 356 to 779 s each on 16 vCPUs (AMD EPYC, Intel Xeon).", "r²SCAN response to a field in VASP, 4 runs (102 atoms): 955 to 2,642 s each on 16 vCPUs (AMD EPYC, Intel Xeon).", "r²SCAN+rVV10 force constants in VASP, 4 runs (102 atoms): 492 to 704 s each on 16 vCPUs (AMD EPYC, Intel Xeon).", "r²SCAN+rVV10 elastic constants in VASP, 6 runs (102 atoms): 813 to 2,664 s each on 16 vCPUs (AMD EPYC, Intel Xeon).", "HSE06 levels in VASP, 4 runs (102 atoms): 145 to 294 s each on 16 vCPUs (AMD EPYC, Intel Xeon).", "r²SCAN optical spectrum in VASP, 4 runs (102 atoms): 525 to 1,085 s each on 16 vCPUs (AMD EPYC).", "r²SCAN response to a field in VASP (again, by damped steps, as the Born charges had missed their sum rule), 3 runs (102 atoms): 1,879 to 2,335 s each on 16 vCPUs (AMD EPYC).", "melt and quench on the learned potential PET-MAD-S 1.6 (102 atoms): 7,324 s on 4 vCPUs (AMD EPYC)."]}